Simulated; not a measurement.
{"formula": "CaMn6Ge6", "space_group": "Immm", "property": "electric field gradients and quadrupole couplings", "method": {"name": "r²SCAN", "program": "dft", "known_error": "In our tests on 74 crystals, none a known magnet or with a U, 83 quadrupole couplings lay typically 10% from the measured ones, but small ones can be far off, and in four salts with nearly degenerate d orbitals Fe's Mössbauer splittings were mostly 1.6 to 3 times too large."}, "notes": ["The gradients are for atoms at rest. Vzz is the tensor's principal value of largest size. A coupling is the size of eQVzz/h, for the isotope's tabulated quadrupole moment Q (Stone, IAEA, INDC(NDS)-0833, 2021). A site's number counts its element's sites in the structure's order.", "The remaining notes are on the crystal's structure and ground state.", "r²SCAN can give a metal moments that are too large, or that the real one lacks, and can choose the wrong order.", "r²SCAN's large moments on Mn made several metals' volumes over 5% too large in our tests."], "caution": "Some of these results are doubtful; see the notes after them.", "structure": {"cell": {"a": 5.444, "b": 8.109, "c": 9.323}, "sites": [["Ca", "2a", 0, 0, 0], ["Mn", "4h", 0, 0.2407, 0.5], ["Mn", "8k", 0.25, 0.25, 0.25], ["Ge", "4g", 0, 0.3473, 0], ["Ge", "4i", 0, 0, 0.3271], ["Ge", "4j", 0.5, 0, 0.1619]], "relaxed_in": "r²SCAN", "starting_structure": "a calculated one from the Alexandria database"}, "values": {"sites": {"Ca": {"Vzz_1e21_V_per_m2": -0.55, "asymmetry": 0.1, "isotope": "43Ca", "quadrupole_coupling_size_MHz": 0.541, "highest_NQR_line_MHz": 0.116}, "Mn1": {"Vzz_1e21_V_per_m2": -3.5, "asymmetry": 0.51, "Vzz_axis": "along c", "isotope": "55Mn", "quadrupole_coupling_size_MHz": 27.9, "highest_NQR_line_MHz": 8.0}, "Mn2": {"Vzz_1e21_V_per_m2": -4.86, "asymmetry": 0.35, "Vzz_axis": "at 50° to its shortest bond (to Ge)", "isotope": "55Mn", "quadrupole_coupling_size_MHz": 38.8, "highest_NQR_line_MHz": 11.4}, "Ge1": {"Vzz_1e21_V_per_m2": -6.2, "asymmetry": 0.33, "isotope": "73Ge", "quadrupole_coupling_size_MHz": 29.4, "highest_NQR_line_MHz": 4.85}, "Ge2": {"Vzz_1e21_V_per_m2": -13.3, "asymmetry": 0.29, "isotope": "73Ge", "quadrupole_coupling_size_MHz": 62.9, "highest_NQR_line_MHz": 10.4}, "Ge3": {"Vzz_1e21_V_per_m2": -12.1, "asymmetry": 0.82, "isotope": "73Ge", "quadrupole_coupling_size_MHz": 57.3, "highest_NQR_line_MHz": 9.0}}}, "ground_state": {"method": "r²SCAN", "program": "dft", "energy_above_hull_meV_per_atom": 72, "magnetic_order": "antiferromagnetic"}, "notes_on_the_results": {"notes": ["By Löwdin's projections, Mn1's d orbitals hold 5.69 electrons, and dxy + dx²−y² − (dxz + dyz)/2 − dz² is −0.10, with z along the axis of Vzz; Mn2's d orbitals hold 5.74 electrons, and dxy + dx²−y² − (dxz + dyz)/2 − dz² is −0.19, with z along the axis of Vzz. These counts move charge from anions to cations, so they compare only between sites with like neighbours, and to about 0.03 electron. A positive imbalance makes Vzz more positive, but uneven p orbitals, which aren't counted, often outweigh it.", "At Ca, Ge1, Ge2 and Ge3, a coarser mesh of k-points may change the gradient by up to a quarter, or by 0.04 × 10²¹ V/m² where it is small.", "The gradients are those of the magnetic state, whose order, uneven filling of the orbitals or slight distortion can give a site a gradient or an asymmetry that the structure's symmetry forbids. Where it makes a site's atoms differ, the largest is given. Vzz runs from −12.1 to −10.5 at Ge3. An NQR line leaves out the hyperfine field of that order, which would split it.", "Where the asymmetry is near 1, Vzz's sign and axis say little.", "The remaining notes are on the crystal's structure and ground state.", "In its magnetic order, a distortion shifts atoms by up to 0.04 Å, which is averaged out in the structure that is given."]}, "run_times": {"this_property": ["r²SCAN single point with electric field gradients, 2 runs (26 atoms, spin-polarised): 60 s (144 k-points) and 1.9 min (240 k-points) on 16 vCPUs.", "r²SCAN single point (26 atoms, 224 k-points, spin-polarised): 2.5 min on 16 vCPUs (Intel Xeon).", "Together these used 85 vCPU-minutes."]}}